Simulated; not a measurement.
{"what": "Modifying a surface, as before an etch: S replaced by 2 O, on a monolayer of MoS₂", "coverage": "12 exchanges in the cell, which is 8.6 per nm², or 3/4 for each (1×1) cell of the unreconstructed face", "series": "The coverage changes, through 1, 4, 8, 12 and 16 in the cell.", "method": "Plane-wave PAW DFT in our DFT code, with a smooth cutoff centred on 570 eV, a Γ-centred 3×3 mesh, a dipole correction, and Gaussian smearing of 0.02 eV, extrapolated to zero. Slabs and gases were relaxed in r²SCAN+rVV10. RPBE, rev-vdW-DF2 and HSE06 are single points on the r²SCAN+rVV10 structures and lattice, and of those only rev-vdW-DF2 has dispersion. The cell keeps the untreated lattice, so a modified layer can be strained. Energies have no zero-point, thermal or spin–orbit terms, and none is a barrier. Each slab's energy had a search for lower electronic states, spin-polarised ones included (a lighter one in HSE06). Each gas is the lowest of a few shapes, in each functional's own lowest spin, which needn't be the measured ground state.", "starting_surface": "Mo₁₆S₃₂, over 139.5 Å². The sheet has the bulk crystal's lattice, and its lowest plane of atoms is held.", "search": "Basin hopping with short anneals, on the learned potentials PET-MAD-XS and PET-MAD-S (1.6), which have no spin, tried 24,280 structures, with the added atoms on the surface, in its bonds and beneath it. From the lowest, 400 more were tried on another learned potential. The surface's own atoms could move, but none was added or lost beyond the exchange, which fixes only the net composition. A structure didn't count if a molecule had come off, if two like added atoms had bonded, if one lay among the held atoms, or if it stood over 6 Å above the starting top. DFT calculated 20 of them and relaxed 5, with PET-MAD-S choosing the optimiser's steps. DFT ranked them without spin, apart from the few that had a search for lower states, and then tried 4 of the others again with spin. The lowest in this cell needn't be the real surface's form, nor one that it can reach.", "known_errors": "This surface's values haven't been checked against measurements. On elemental metals, r²SCAN+rVV10 overbound 14 measured adatoms by a mean 12% of their bonds (0.41 eV), and RPBE erred by 5%. Against nine measured enthalpies of reactions among main-group gases, the bare electronic energies were off by a mean 2% (0.16 eV) in r²SCAN+rVV10, 8% in RPBE, 5% in rev-vdW-DF2 and 2% in HSE06. Against four of tungsten's fluorides, which also lack spin–orbit coupling, r²SCAN+rVV10 overbound by a mean 7% (0.9 eV). Removal energies haven't been checked against measurements, and aren't etch rates. They can jump by several eV between coverages, with how well the hole heals. Of about 1,600 whose remaining atoms another calculation also reached, a fifth were over 10% lower with the rest in its lowest known form. RPBE's removal energies can be far below the others'. In one test each on Si, TiN and HfO₂, relaxing the slabs in RPBE at its own volume raised them by 1, 5 and 19% (up to 0.65 eV), which closed under a fifth of that difference. A second search, twice as hard and from another seed, ended over 0.05 eV a cell above or below the first in 3 of 78 plain overlayers, and in 33 of 76 rebuilt layers. Those 33 differed by a median 3% of the mean reaction energy (0.04 eV), and four by over 10%. On the same structures and one k-point, VASP differed from our DFT code by a mean 0.7% in both 173 reaction energies (0.01 eV) and 100 removal energies (0.03 eV). Lower structures can still have been missed. A rebuilt layer's shift of levels depends on the structure that its search ended in, which all the methods share. In 76 such layers a second search moved it by a mean 22% (0.24 eV) in r²SCAN+rVV10, and by up to 2 eV, with a change of sign. It moved 78 plain overlayers' shifts by a mean 4%, and seven of those by 0.05 to 0.5 eV.", "lowest_structure_in_r²SCAN+rVV10": "Back bonds broken in the cell, besides those of the atoms that were exchanged: 6. Added atoms that lie beneath a neighbour: 3.", "reaction_energies_eV (negative is downhill)": [{"reaction": "S(surface) + 2 H₂O(g) → 2 O(surface) + H₂S(g) + H₂(g)", "mean_from_the_starting_surface": {"r²SCAN+rVV10": 2.42, "RPBE": 2.65, "rev-vdW-DF2": 2.41, "HSE06": 3.08}, "methods_on_its_sign": "they agree", "mean_from_8_to_12_in_the_cell": {"r²SCAN+rVV10": 2.29, "RPBE": 2.77, "rev-vdW-DF2": 2.27, "HSE06": 3.07}}, {"reaction": "S(surface) + O₂(g) → 2 O(surface) + 1/2 S₂(g)", "mean_from_the_starting_surface": {"r²SCAN+rVV10": -1.73, "RPBE": -1.3, "rev-vdW-DF2": -1.67, "HSE06": -1.21}, "methods_on_its_sign": "they agree"}], "taking_off_an_atom": {"about": "The energy to take one atom of the surface into the gas, alone or with ligands from within 5 Å. PET-MAD-S ranked up to 12 unlike atoms that have enough within that reach, mostly with only their own and the nearest others, and DFT relaxed what the easiest of those left behind. That had no further search, so each value is an upper bound on its reaction's energy in this cell. A lone atom was taken from a modified site. Bonds and moves are net changes, since a like atom can drop into the hole. Only these products were tried.", "from_this_surface": [{"leaves_as": "SO₂(g)", "its_unpaired_electrons_in_r²SCAN+rVV10": 0, "energy_eV": {"r²SCAN+rVV10": 0.48, "RPBE": -0.84, "rev-vdW-DF2": 0.16, "HSE06": 0.32}, "methods_on_the_sign": "they disagree, though the two with dispersion agree", "bonds_cut": {"O–S": 2}, "net_bonds_gained_by_the_rest": {"Mo–O": 1, "Mo–S": -3}, "its_ligands": "It had 2 of its 2 ligands already.", "atoms_tried": 4, "largest_move_of_the_rest_Å": 1.29}, {"leaves_as": "MoO₃(g)", "its_unpaired_electrons_in_r²SCAN+rVV10": 0, "energy_eV": {"r²SCAN+rVV10": 5.01, "RPBE": 2.4, "rev-vdW-DF2": 4.54, "HSE06": 4.11}, "methods_on_the_sign": "they agree", "bonds_cut": {"Mo–O": 6, "O–S": 1, "Mo–S": 3}, "net_bonds_gained_by_the_rest": {"O–S": 1}, "its_ligands": "It had 3 of its 3 ligands, but by the net change it left 1 of those behind, and took 1 from other atoms.", "atoms_tried": 12, "largest_move_of_the_rest_Å": 3.6}], "from_the_starting_surface": [{"leaves_as": "S(g)", "its_unpaired_electrons_in_r²SCAN+rVV10": 2, "energy_eV": {"r²SCAN+rVV10": 6.11, "RPBE": 5.17, "rev-vdW-DF2": 6.06, "HSE06": 5.93}, "methods_on_the_sign": "they agree", "bonds_cut": {"Mo–S": 3}, "atoms_tried": 1, "largest_move_of_the_rest_Å": 0.07}]}, "the_modified_layer": {"about": "All in r²SCAN+rVV10, as means over each group. For the surface's own atoms, two numbers are the values before and after the modification. Bonds are judged by distance. A back bond joins two of the starting surface's atoms, other than H and terminal groups, and counts as broken once it's 25% longer or another atom has gone into it. ICOHP (more negative for a stronger covalent bond, and not a bond energy) and the bond order ICOBI come from our DFT code's own, still provisional projection, and compare only between bonds of the same elements. Bader's charges are left out where their basins are in doubt. Löwdin's depend on the projection, and show only trends.", "added_atoms": [{"atoms": "13 O, bonded to 3 Mo", "height_over_those_Å": 0.84, "Bader_charge_e": -1.01, "Löwdin_charge_e": -0.59, "O–Mo": {"length_Å": 2.055, "range_Å": [1.93, 2.23], "ICOHP_eV": -3.91, "ICOBI": 0.56}}, {"atoms": "4 O, bonded to 1 S", "height_over_those_Å": 0.55, "Bader_charge_e": -1.31, "Löwdin_charge_e": -0.66, "O–S": {"length_Å": 1.42, "ICOHP_eV": -14.98, "ICOBI": 1.25}}, {"atoms": "3 O, bonded to 2 Mo", "height_over_those_Å": 1.15, "Bader_charge_e": -0.92, "Löwdin_charge_e": -0.52, "O–Mo": {"length_Å": 1.925, "range_Å": [1.84, 2.0], "ICOHP_eV": -5.52, "ICOBI": 0.82}}, {"atoms": "1 O, bonded to 2 Mo and 1 S, with at least one of those over 0.6 Å above it", "height_over_those_Å": 0.45, "Bader_charge_e": -1.16, "Löwdin_charge_e": -0.66, "O–Mo": {"length_Å": 2.047, "ICOHP_eV": -3.75, "ICOBI": 0.5}, "O–S": {"length_Å": 1.698, "ICOHP_eV": -6.65, "ICOBI": 0.51}}, {"atoms": "1 O, bonded to 1 Mo and 1 S, with at least one of those over 0.6 Å above it", "height_over_those_Å": 0.72, "Bader_charge_e": -1.3, "Löwdin_charge_e": -0.69, "O–Mo": {"length_Å": 2.117, "ICOHP_eV": -3.29, "ICOBI": 0.44}, "O–S": {"length_Å": 1.501, "ICOHP_eV": -11.87, "ICOBI": 0.9}}, {"atoms": "1 O, bonded to 3 Mo and 1 S, with at least one of those over 0.6 Å above it", "height_over_those_Å": 0.43, "Bader_charge_e": -1.1, "Löwdin_charge_e": -0.67, "O–Mo": {"length_Å": 2.155, "range_Å": [2.03, 2.3], "ICOHP_eV": -2.87, "ICOBI": 0.39}, "O–S": {"length_Å": 1.811, "ICOHP_eV": -4.7, "ICOBI": 0.39}}, {"atoms": "1 O, bonded to 1 Mo and 1 S", "height_over_those_Å": 0.83, "Bader_charge_e": -1.26, "Löwdin_charge_e": -0.66, "O–Mo": {"length_Å": 2.189, "ICOHP_eV": -2.73, "ICOBI": 0.4}, "O–S": {"length_Å": 1.492, "ICOHP_eV": -12.25, "ICOBI": 0.94}}], "lowest_and_highest_added_atom_over_the_starting_top_Å": [-1.05, 2.17], "mean_distance_to_the_nearest_like_added_atom_Å": {"O": 2.42}, "the_surface's_atoms": [{"atoms": "1 Mo, bonded to 1 O of the added atoms", "rise_Å": -0.01, "Bader_charge_e": [1.33, 1.45], "change_of_Löwdin_charge_e": 0.14, "back_bonds_an_atom": {"before": 6.0, "kept": 5.0, "lost_in_the_exchange": 1.0}, "kept_back_bonds": {"to": "S", "length_Å": [2.404, 2.414], "ICOHP_eV": [-3.46, -3.41], "ICOBI": [0.652, 0.639]}}, {"atoms": "4 Mo, bonded to 2 O of the added atoms", "rise_Å": -0.01, "Bader_charge_e": [1.33, 1.56], "change_of_Löwdin_charge_e": 0.28, "back_bonds_an_atom": {"before": 6.0, "kept": 4.0, "broken": 0.5, "lost_in_the_exchange": 1.5}, "kept_back_bonds": {"to": "S", "length_Å": [2.403, 2.401], "ICOHP_eV": [-3.46, -3.53], "ICOBI": [0.652, 0.672]}}, {"atoms": "2 Mo, bonded to 3 O of the added atoms", "rise_Å": -0.03, "Bader_charge_e": [1.33, 1.76], "change_of_Löwdin_charge_e": 0.46, "back_bonds_an_atom": {"before": 6.0, "kept": 3.0, "lost_in_the_exchange": 3.0}, "kept_back_bonds": {"to": "S", "length_Å": [2.403, 2.387], "ICOHP_eV": [-3.46, -3.62], "ICOBI": [0.652, 0.685]}}, {"atoms": "8 Mo, bonded to 4 O of the added atoms", "rise_Å": 0.14, "Bader_charge_e": [1.33, 2.04], "change_of_Löwdin_charge_e": 0.71, "size_of_the_Hirshfeld_moment_μB": [0, 0.15], "back_bonds_an_atom": {"before": 6.0, "kept": 3.0, "broken": 0.4, "lost_in_the_exchange": 2.6}, "kept_back_bonds": {"to": "S", "length_Å": [2.403, 2.503], "ICOHP_eV": [-3.46, -3.07], "ICOBI": [0.652, 0.636]}}, {"atoms": "1 Mo, bonded to 5 O of the added atoms", "rise_Å": 0.26, "Bader_charge_e": [1.33, 2.06], "change_of_Löwdin_charge_e": 0.76, "back_bonds_an_atom": {"before": 6.0, "kept": 3.0, "broken": 1.0, "lost_in_the_exchange": 2.0}, "kept_back_bonds": {"to": "S", "length_Å": [2.403, 2.587], "ICOHP_eV": [-3.46, -2.69], "ICOBI": [0.652, 0.634]}}, {"atoms": "2 S, bonded to 4 O of the added atoms", "rise_Å": 1.34, "Bader_charge_e": [-0.66, 3.86], "change_of_Löwdin_charge_e": 2.61, "back_bonds_an_atom": {"before": 3.0, "kept": 0.0, "broken": 3.0}}], "broken_back_bonds_in_the_cell": 6, "the_cell's_net_and_summed_absolute_moments_μB": {"after": [0.0, 1.5]}}, "levels_eV": {"about": "The edges are the highest filled and lowest empty levels on the mesh, from the vacuum over the top face.", "edges": {"r²SCAN+rVV10": {"before": {"whole_slab": [-6.16, -4.4]}, "after": {"whole_slab": [-7.18, -6.55]}}, "HSE06": {"before": {"whole_slab": [-6.38, -4.23]}, "after": {"whole_slab": [-7.71, -6.53]}}}, "rise_of_the_vacuum_level_over_the_held_atoms'_potential": {"r²SCAN+rVV10": 1.61, "RPBE": 1.52, "rev-vdW-DF2": 1.57, "HSE06": 1.81}}, "other_structures": {"others_that_r²SCAN+rVV10_relaxed_to_within_0.01_to_0.2_eV_a_cell": 1}, "structure": {"about": "Relaxed in r²SCAN+rVV10, in Cartesian Å, and without its 0 deepest atoms.", "cell": [[12.693, 0.0, 0.0], [-6.346, 10.992, 0.0], [0.0, 0.0, 23.0]], "added": ["O -2.43 9.82 7.29", "O 0.53 4.86 7.10", "O -0.37 2.56 6.92", "O -3.84 7.87 6.73", "O -1.63 4.46 6.00", "O -4.32 10.11 5.80", "O -2.41 8.84 5.02", "O 5.74 8.65 4.89", "O 8.80 3.33 4.87", "O 7.22 6.02 4.84", "O 0.27 3.78 4.80", "O 3.07 8.84 4.70", "O 7.63 0.98 4.69", "O -1.26 6.56 4.69", "O 6.19 3.60 4.67", "O 1.66 1.18 4.67", "O 4.60 6.31 4.66", "O 0.15 9.14 4.65", "O 1.58 6.42 4.65", "O 6.01 10.99 4.47", "O 9.66 0.08 4.29", "O 11.04 2.61 4.15", "O 9.48 5.51 4.13", "O -4.68 8.28 4.07"], "others": ["S -0.33 3.92 6.50", "S -3.32 9.16 6.41", "S 3.18 3.72 5.14", "S 4.73 0.89 5.13", "Mo -1.42 4.67 3.83", "Mo 4.69 9.75 3.79", "Mo 9.20 1.92 3.76", "Mo -4.79 10.31 3.75", "Mo -2.99 7.39 3.72", "Mo 6.19 7.17 3.69", "Mo 7.70 4.52 3.69", "Mo 1.58 10.03 3.64", "Mo 0.13 1.84 3.58", "Mo -1.51 10.01 3.58", "Mo 1.62 4.65 3.55", "Mo 6.27 1.86 3.55", "Mo 3.15 1.86 3.55", "Mo 0.09 7.36 3.54", "Mo 4.73 4.57 3.54", "Mo 3.13 7.25 3.54", "S 7.93 6.41 2.01", "S 7.93 0.92 2.01", "S 6.35 3.67 2.01", "S 4.76 6.41 2.01", "S 9.52 3.67 2.01", "S -1.59 6.41 2.01", "S 0.00 9.16 2.01", "S 3.17 9.16 2.01", "S 1.59 6.41 2.01", "S -3.17 9.16 2.01", "S 6.35 9.16 2.01", "S 3.17 3.67 2.01", "S 4.76 0.92 2.01", "S 11.10 0.92 2.01", "S 0.00 3.67 2.01", "S 1.59 0.92 2.00"]}, "run_times": ["r²SCAN+rVV10 relaxation of the starting surface in our DFT code, with other functionals' single points (48 atoms): 445 s on 16 vCPUs (AMD EPYC).", "r²SCAN+rVV10 relaxations of a gas in our DFT code, with other functionals' single points, 8 runs (1 to 4 atoms): 29 to 800 s each on 8 vCPUs (AMD EPYC).", "relaxations with the treatment undone, on the learned potential PET-MAD-S (1.6): 35 s on 16 vCPUs (Intel Xeon Platinum 8488C).", "r²SCAN+rVV10 relaxations of the surfaces that products leave behind, in our DFT code, with other functionals' single points, 2 runs (47 to 56 atoms): 593 to 3,767 s each on 16 vCPUs (AMD EPYC).", "HSE06 single points in our DFT code, from r²SCAN+rVV10's states, 2 runs (47 to 56 atoms): 60 to 124 s each on one H100.", "basin hopping on the learned potentials PET-MAD-XS and PET-MAD-S (1.6), 2 runs (60 atoms): 2,106 to 2,685 s each on 16 vCPUs (AMD EPYC).", "random changes to structures, with no calculation, 2 runs: 4 to 6 s each on 4 vCPUs (AMD EPYC).", "relaxations with a learned potential, and not DFT, 2 runs (60 atoms): 28 to 29 s each on one shared H100.", "r²SCAN+rVV10 relaxations of a coverage's candidates in our DFT code, with other functionals' single points, 2 runs (60 atoms): 4,698 to 6,350 s each on 16 vCPUs (Intel Xeon, Intel Xeon 6975P-C)."]}